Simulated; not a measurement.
{"formula": "BaCuCoF6", "space_group": "C2", "property": "electronic permittivity and Born charges", "method": {"name": "HSE06 perturbation theory, with the ions held, on the structure from r²SCAN+U (U = 2.3 eV on Co), in its magnetic order", "program": "dft", "known_error": "In our tests of HSE06 on 15 magnetic insulators, beside four in which it gave no value or didn't finish, the electronic permittivity was typically 6% from the measured one, and no crystal's mean error was much over 10%, except in two compounds of Eu, whose values were 20 and 51% too high."}, "notes": ["The indices and the reflectance, at normal incidence, hold well below the gap and above the vibrations, and the polarisability is by Clausius and Mossotti's relation. A single permittivity is a mean over directions, and the single index and the reflectance follow from the mean electronic permittivity. The principal indices are listed lowest first, and the birefringence is their spread.", "Tensors have x along a and y in the plane of a and b, and a Born tensor is that of the atom at its site's listed position, with a row for each direction of the field. An element's sites are numbered in the structure's order.", "The structure's stability wasn't tested in HSE06.", "The remaining notes are on the crystal's structure and ground state.", "r²SCAN+U can choose the wrong magnetic order, or give one to a crystal that really has none."], "caution": "The crystal's structure or ground state is in some doubt; see the notes after the results.", "values": {"electronic_permittivity": 2.2, "refractive_index": 1.48, "principal_refractive_indices": [1.463, 1.49, 1.497], "birefringence": 0.034, "reflectance_below_the_gap": 0.038, "electronic_polarisability_Å3_per_formula_unit": 9.57, "electronic_permittivity_tensor": [[2.2, 0, 0.04], [0, 2.24, 0], [0.04, 0, 2.16]], "born_charges_e": [{"site": "Ba", "mean": 2.64, "tensor": [[2.41, 0, 0.05], [0, 2.55, 0], [-0.01, 0, 2.98]]}, {"site": "Cu", "mean": 2.05, "tensor": [[2.11, 0, 0.18], [0, 2.3, 0], [0.16, 0, 1.75]]}, {"site": "Co", "mean": 2.13, "tensor": [[2.25, 0, 0.02], [0, 2.22, 0], [0.11, 0, 1.93]]}, {"site": "F1", "mean": -1.12, "tensor": [[-0.99, 0.07, -0.38], [0.05, -1.29, 0.08], [-0.43, 0.08, -1.07]]}, {"site": "F2", "mean": -1.19, "tensor": [[-1.16, 0.02, 0.1], [0.02, -1.2, 0.37], [0.11, 0.38, -1.21]]}, {"site": "F3", "mean": -1.11, "tensor": [[-1.24, -0.15, 0.16], [-0.12, -1.05, -0.37], [0.19, -0.35, -1.05]]}]}, "structure": {"cell": {"a": 5.585, "b": 8.995, "c": 5.589, "beta": 92.92}, "sites": [["Ba", "2a", 0, 0, 0], ["Cu", "2b", 0, 0.6809, 0.5], ["Co", "2b", 0, 0.3393, 0.5], ["F", "4c", 0.138, 0.5218, 0.688], ["F", "4c", 0.1752, 0.2085, 0.7382], ["F", "4c", 0.1843, 0.8271, 0.6789]], "relaxed_in": "r²SCAN+U (U = 2.3 eV on Co)", "starting_structure": "a calculated one from the Alexandria database"}, "ground_state": {"method": "r²SCAN+U", "program": "dft", "energy_above_hull_meV_per_atom": 41, "magnetic_order": "antiferromagnetic"}, "notes_on_the_results": {"notes": ["The remaining notes are on the crystal's structure and ground state.", "The crystal has moments on Cu, which has no U, and in our tests on such compounds the gap in r²SCAN+U was typically a third of HSE06's."]}, "run_times": {"this_property": ["HSE06 single point (18 atoms, 24 k-points, spin-polarised): 4.3 min on 16 vCPUs (AMD EPYC).", "HSE06 DFPT permittivity and Born charges with their ground state (18 atoms, 24 k-points, further k-points of its own for the field's response, spin-polarised): 3.6 min on 32 vCPUs (Intel Xeon).", "Together these used 3.1 vCPU-hours."]}}